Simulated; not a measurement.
{"material": "amorphous La₅₀Nb₃₇Ta₁₃ oxide", "nominal_atomic_percent": {"La": 16.67, "Nb": 12.33, "O": 66.67, "Ta": 4.33}, "how_its_cells_were_made": "The learned potential PET-MAD-S 1.6 cooled 6 melts of about 101 atoms (starting temperature 3400 to 4200 K) at 75 to 93 K/ps, with its pressure corrected to DFT's, to 45% of their starting temperature, and then to 300 K in a few ps. VASP, in r²SCAN+rVV10 without spin, then relaxed each glass's atoms and volume at 0 K. Springs kept the hot anions from pairing. So fast a quench leaves more disorder than a real glass has, and the composition may really crystallise or unmix.", "cell": "Number 6 of 6. One cell's values scatter about the glass's.", "atoms_in_the_cell": {"La": 16, "Nb": 12, "O": 64, "Ta": 4}, "structure": {"method": "A learned potential's quench, last relaxed in r²SCAN+rVV10 by our DFT code.", "cubic_cell_side_angstrom": 11.184, "positions_angstrom": {"La": [[1.71, 0.48, 7.45], [5.61, 8.82, 0.13], [4.93, 4.27, 3.96], [0.91, 5.0, 5.99], [7.36, 3.8, 7.38], [10.07, 0.02, 1.42], [5.03, 4.45, 0.23], [2.83, 10.27, 2.46], [8.6, 3.03, 3.51], [2.83, 8.43, 5.49], [1.93, 7.5, 10.49], [5.24, 0.29, 5.44], [4.45, 6.04, 7.92], [10.78, 7.62, 2.58], [9.93, 3.97, 10.13], [7.96, 11.1, 8.38]], "Nb": [[2.0, 4.08, 9.45], [1.22, 1.42, 10.74], [0.97, 4.34, 2.18], [5.03, 9.33, 8.1], [10.68, 10.81, 4.76], [10.95, 8.15, 7.24], [2.23, 2.09, 4.46], [7.68, 9.11, 3.62], [10.19, 2.42, 7.01], [8.14, 6.6, 5.58], [7.69, 6.66, 9.49], [7.51, 6.35, 1.85]], "O": [[2.7, 3.86, 4.81], [8.61, 6.91, 3.56], [1.97, 8.05, 3.28], [7.8, 4.75, 9.65], [4.67, 7.91, 6.79], [6.43, 10.09, 6.94], [0.18, 9.99, 3.19], [0.57, 9.41, 6.18], [3.3, 5.49, 10.06], [1.45, 0.33, 4.9], [5.28, 3.97, 8.98], [2.73, 4.29, 7.67], [10.13, 4.31, 7.28], [5.93, 1.71, 7.5], [3.42, 1.78, 6.28], [9.24, 9.57, 4.89], [1.39, 7.03, 7.1], [3.72, 1.45, 3.56], [5.24, 2.57, 1.43], [7.58, 6.24, 7.41], [5.1, 4.15, 6.42], [6.12, 7.59, 8.96], [9.12, 6.37, 1.03], [5.02, 6.04, 2.14], [1.4, 0.44, 1.11], [9.37, 10.57, 10.3], [7.58, 4.9, 5.08], [0.42, 8.53, 9.03], [8.93, 9.33, 2.25], [0.22, 5.22, 3.66], [9.89, 0.97, 3.74], [3.81, 8.51, 9.46], [8.95, 2.18, 8.52], [3.67, 10.34, 7.22], [3.17, 2.11, 9.07], [10.61, 4.04, 1.25], [1.36, 11.17, 9.61], [9.58, 6.85, 9.26], [5.11, 10.85, 1.47], [6.57, 6.37, 0.07], [2.02, 3.23, 0.03], [6.37, 2.14, 3.91], [1.39, 6.27, 1.43], [3.58, 6.36, 4.34], [8.04, 8.33, 10.56], [3.49, 8.11, 1.17], [0.69, 2.62, 6.01], [10.62, 1.74, 11.05], [0.68, 5.33, 9.68], [6.0, 10.29, 9.5], [1.09, 2.59, 2.99], [3.01, 4.63, 2.2], [6.77, 10.72, 3.63], [4.02, 9.91, 4.3], [10.03, 6.9, 6.01], [11.02, 8.67, 0.39], [9.42, 9.13, 8.01], [10.44, 0.46, 6.69], [7.85, 1.36, 1.67], [6.64, 8.12, 2.3], [0.61, 2.71, 8.88], [6.99, 7.99, 5.16], [7.22, 4.57, 2.32], [8.77, 2.49, 5.81]], "Ta": [[9.86, 8.79, 10.06], [4.36, 2.75, 7.71], [6.09, 1.14, 2.23], [3.17, 6.63, 2.49]]}}, "density": {"method": "The volume that VASP's r²SCAN+rVV10 gave after the learned potential's quench.", "known_error": "It was 4% from the measured density (root mean square) in 45 oxide glasses and dense films.", "g_per_cm3": 6.04}, "thermal_conductivity": {"method": "Calculated by the harmonic theory of Allen and Feldman, in r²SCAN+rVV10 without spin, by our plane-wave PAW DFT code. That relaxed the cell's atoms again at its volume, to 0.003 eV/Å, and found its force constants by perturbation theory, at 500 eV and Γ. They were interpolated to 4×4×4 wavevectors, with the long-ranged forces of the Born charges. A mode's diffusivity sums its couplings to the others by the heat flux, and we gave that sum's delta function a Gaussian's standard deviation of 1 meV, which is four spacings of the lower half of the modes. The modes have Bose–Einstein statistics, and the structure is frozen at every temperature. Anharmonicity, the long free paths of sound waves, any electrons' heat and a film's interfaces are left out.", "known_error": "It usually reads low, and it failed its check on films. For about 55 bulk oxide glasses at room temperature, it gave a median 0.8 of the measured value, and 0.65 to 1.1 for eight in ten. About a quarter of those were measured as diffusivities, which we multiplied by our own heat capacities. For 19 oxide and nitride films the median was 0.8 too, but that range was 0.5 to 1.6, and it predicted the changes between one laboratory's films no better than assuming none. In–Zn and In–Ga–Zn oxides read 0.45 to 0.75, and no oxide of Hf or Zr could be checked. Other temperatures are nearly unchecked, and the cold values can be much lower still, as Si₃N₄'s was at 100 K.", "cautions": ["Some of these results are doubtful; see the notes after them."], "at_300_k_w_per_m_k": 0.704, "along_x_y_and_z_at_300_k_w_per_m_k": [0.671, 0.71, 0.732], "by_temperature_w_per_m_k": {"100 K": 0.378, "150 K": 0.502, "200 K": 0.593, "250 K": 0.658, "300 K": 0.704, "400 K": 0.762, "500 K": 0.795, "600 K": 0.814}, "notes_on_the_results": {"cautions": ["In this cell, some interpolated modes away from Γ are imaginary, and are left out."]}}, "dielectric_response": {"method": "Perturbation theory in r²SCAN+rVV10 by our DFT code, on a shifted 2×2×2 mesh, with the ions' part from the harmonic modes at Γ. One soft mode can dominate that part in a cell.", "known_error": "These weren't themselves checked against measurements. In 356 oxide cells both constants were a median 2% above those of a method in VASP, whose static constant erred by about 25% against measured oxides. That one was 1.6 to 1.8 times too high for five of nine films with much La or Zr, and only 0.4 to 0.6 of the four highest measured constants, those of Nb₂O₅, SrTa₂O₆, LaLuO₃ and a bismuth borate.", "electronic_dielectric_constant": 4.37, "static_dielectric_constant": 25.1, "mean_born_charges_e": {"La": 4.33, "Nb": 5.63, "O": -2.47, "Ta": 5.38}}, "run_times": ["r²SCAN+rVV10 relaxation, perturbation theory with a field and Allen–Feldman sums in our DFT code (96 atoms): 539 s on 16 vCPUs (AMD EPYC)."]}